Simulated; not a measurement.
{"formula": "Ti3FeRh2", "space_group": "Cmmm", "property": "plasma frequency and Fermi velocity", "method": {"name": "r²SCAN", "program": "The DFT code and BoltzTraP2 26.3.1", "known_error": "In our tests on 28 metals, its plasma frequencies missed the measured ones by 13% in the median and were mostly too high, most of all in the magnets Fe and FeSn, at 1.7 and 2.6 times the measured."}, "notes": ["BoltzTraP2 interpolated the bands from 946 irreducible k-points. The sums over the Fermi surface are at 300 K, without spin–orbit coupling. The plasma frequency is Drude's, unscreened. All electrons are taken to have one mean free path λ, which isn't calculated. Correlations that make electrons heavier are left out.", "These are the figures of the magnetic order that is given, and can change much with that order.", "The remaining notes are on the crystal's structure and ground state.", "r²SCAN puts the magnetic metals Cr, Fe and Co too low in energy beside many of their compounds, so one that has been made can seem unstable, most of all where that element is among its competing phases.", "r²SCAN can give a metal moments that are too large, or that the real one lacks, and can choose the wrong order."], "structure": {"cell": {"a": 4.333, "b": 12.981, "c": 3.054}, "sites": [["Ti", "2a", 0, 0, 0], ["Ti", "4i", 0, 0.3408, 0], ["Fe", "2c", 0.5, 0, 0.5], ["Rh", "4j", 0, 0.1687, 0.5]], "relaxed_in": "r²SCAN", "starting_structure": "a calculated one, made by putting other elements into a structure from the Materials Project or the Crystallography Open Database and relaxing it with the learned potential PET-OMat"}, "values": {"plasma_frequency_eV": 4.38, "rms_fermi_velocity_1e5_m_per_s": 3.81, "resistivity_times_mean_free_path_1e-16_ohm_m2": 10.2, "lowest_plasma_frequency_eV": 3.81, "highest_plasma_frequency_eV": 4.76, "resistivity_times_mean_free_path_along_best_axis_1e-16_ohm_m2": 8.68, "resistivity_times_mean_free_path_along_worst_axis_1e-16_ohm_m2": 13.4, "spin_polarisation_of_current_percent": 34}, "ground_state": {"method": "r²SCAN", "program": "dft", "energy_above_hull_meV_per_atom": 17, "magnetic_order": "ferromagnetic"}, "notes_on_the_results": {"notes": ["The plasma frequency is 4.76 eV along c, 4.51 along a and 3.81 along b, with a root mean square of 4.38.", "The resistivity times λ is 8.68 × 10⁻¹⁶ Ω m² along c, 9.59 along a and 13.4 along b, with a harmonic mean of 10.2.", "The mean plasma frequency is 3.58 eV for the majority spin and 2.52 eV for the minority spin, which add in squares. In these sums the two spins have 0.47 and 0.25 states per eV and atom, with root-mean-square velocities of 3.87 and 3.72 × 10⁵ m/s. With one relaxation time, the current's spin polarisation is 34%, in favour of the majority spin."]}, "run_times": {"this_property": ["r²SCAN single point with band energies, 6 runs (6 atoms, 1,024 k-points, spin-polarised): from 15 s (bands at 384 k-points) to 20 s (bands at 156 k-points) on 16 vCPUs (AMD EPYC), summing to 1.8 min.", "BoltzTraP2, band interpolation and Boltzmann transport, 3 runs (6 atoms): from 6 s (14 bands, 156 irreducible k-points) to 11 s (15 bands, 946 irreducible k-points) on 4 vCPUs (AMD EPYC), summing to 23 s.", "Together these used 30 vCPU-minutes."]}}